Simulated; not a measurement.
{"material": "amorphous Si₄₄N₃₂C₂₄ at 2.489 g/cm³", "nominal_atomic_percent": {"C": 24.0, "N": 32.0, "Si": 44.0}, "how_its_cells_were_made": "Learned potentials (NEPs) cooled 6 melts of about 100 atoms (starting temperature 3600 to 4300 K) at 8 to 9.4 K/ps, at the stated density. Of several coolings of each, the amorphous one of lowest energy was annealed by the learned potential PET-MAD. The amorphous ones were 3 from NEP89 and 3 from the NEP fitted to PBEsol. VASP, in r²SCAN+rVV10 without spin, then relaxed each glass's atoms at 0 K. Springs hindered gas molecules from forming while it was hot. The density is an input. So fast a quench leaves far more dangling bonds than a real film has, and the composition may really crystallise or unmix.", "cell": "Number 6 of 6. One cell's values scatter about the glass's.", "atoms_in_the_cell": {"C": 24, "N": 32, "Si": 44}, "structure": {"method": "A learned potential's quench, last relaxed in r²SCAN+rVV10 by our DFT code.", "cubic_cell_side_angstrom": 10.958, "positions_angstrom": {"C": [[8.98, 4.91, 3.25], [2.34, 4.55, 10.3], [7.16, 3.33, 8.84], [4.56, 10.44, 9.91], [8.13, 10.34, 5.67], [7.13, 5.36, 6.68], [0.37, 9.06, 9.57], [6.11, 0.64, 7.58], [9.59, 2.17, 5.23], [3.15, 7.83, 2.89], [5.78, 6.21, 2.12], [6.57, 9.14, 0.47], [1.47, 1.28, 9.41], [5.68, 1.03, 4.59], [0.38, 1.3, 10.24], [3.26, 10.48, 3.54], [9.05, 7.62, 0.17], [5.44, 8.56, 7.15], [10.52, 3.33, 7.95], [6.51, 6.52, 9.67], [8.22, 2.43, 6.02], [5.18, 3.31, 6.44], [4.46, 6.14, 4.91], [5.91, 8.83, 3.92]], "N": [[1.18, 7.02, 0.61], [8.75, 5.56, 4.17], [10.15, 5.87, 6.39], [0.46, 9.17, 1.59], [7.21, 1.51, 0.32], [9.18, 5.58, 9.06], [1.83, 5.17, 2.82], [3.58, 7.53, 9.55], [8.93, 0.86, 8.45], [3.35, 2.89, 3.77], [8.83, 8.77, 3.01], [5.44, 3.98, 0.15], [3.19, 2.2, 0.88], [2.48, 0.29, 2.94], [5.23, 8.65, 0.88], [0.45, 0.78, 6.47], [10.36, 0.14, 3.73], [7.95, 4.56, 0.52], [3.11, 0.03, 7.81], [9.05, 10.47, 1.23], [9.25, 2.33, 2.06], [4.18, 5.78, 7.9], [10.3, 1.43, 10.79], [1.11, 3.94, 5.45], [8.09, 7.81, 5.68], [6.17, 3.85, 4.12], [0.93, 2.51, 2.99], [10.47, 4.88, 0.79], [4.29, 2.33, 9.33], [0.66, 9.7, 8.64], [1.24, 5.81, 7.84], [7.87, 9.1, 8.54]], "Si": [[8.85, 1.14, 0.82], [8.56, 6.22, 5.88], [10.84, 8.13, 0.29], [5.55, 2.43, 8.07], [7.54, 8.1, 9.95], [9.23, 5.74, 10.78], [1.42, 0.25, 7.78], [4.76, 10.31, 7.89], [1.78, 3.71, 3.86], [4.84, 2.66, 4.65], [5.05, 7.87, 2.43], [7.58, 10.91, 8.7], [0.15, 2.64, 6.3], [6.19, 5.51, 0.49], [6.93, 3.72, 5.76], [2.71, 5.91, 8.93], [4.99, 7.17, 8.57], [8.19, 8.93, 1.39], [8.75, 2.45, 7.96], [6.35, 10.87, 10.6], [3.81, 3.33, 10.75], [10.15, 9.92, 2.53], [1.48, 3.18, 8.67], [4.95, 5.17, 6.49], [3.37, 0.86, 9.45], [2.62, 1.91, 2.41], [0.99, 5.65, 5.99], [2.09, 8.34, 1.46], [1.3, 5.3, 0.94], [2.62, 6.36, 3.92], [7.41, 8.89, 6.89], [7.46, 5.18, 8.53], [5.13, 10.54, 3.81], [6.88, 3.11, 10.64], [9.25, 3.98, 1.62], [7.0, 0.87, 5.89], [2.62, 8.94, 4.55], [4.73, 8.11, 5.34], [3.84, 8.85, 10.76], [9.91, 0.32, 5.46], [10.48, 5.18, 7.97], [7.79, 8.96, 4.38], [10.32, 1.88, 3.43], [5.53, 5.33, 3.6]]}}, "density": {"method": "It's an input.", "g_per_cm3": 2.49}, "pressure": {"method": "The static pressure at that density, in r²SCAN+rVV10 by our DFT code.", "known_error": "It was within 1.5 GPa of VASP's in 19 films. It depends on the quench, and isn't a prediction of a deposited film's stress.", "caution": "Some of these results are doubtful; see the notes after them.", "gpa": -10.6, "notes_on_the_results": {"caution": ["At this density the quenched network is strongly stretched, so the values below aren't those of a film that is free of stress."]}}, "thermal_conductivity": {"method": "Calculated by the harmonic theory of Allen and Feldman, in r²SCAN+rVV10 without spin, by our plane-wave PAW DFT code. That relaxed the cell's atoms again at its volume, to 0.003 eV/Å, and found its force constants by perturbation theory, at 500 eV and the k-point (¼, ¼, ¼). They were interpolated to 4×4×4 wavevectors, with the long-ranged forces of the Born charges. A mode's diffusivity sums its couplings to the others by the heat flux, and we gave that sum's delta function a Gaussian's standard deviation of 1.6 meV, which is four spacings of the lower half of the modes. The modes have Bose–Einstein statistics, and the structure is frozen at every temperature. Anharmonicity, the long free paths of sound waves, any electrons' heat and a film's interfaces are left out.", "known_error": "It failed its check, and can read far too low. For 17 films of silicon nitride, silicon and carbon at room temperature, it gave a median 0.7 of the measured value, and 0.4 to 1.0 for eight in ten. It told them apart no better than one constant does. Hydrogenated silicon came out at a third of the measured value, and a bulk diamond-like carbon at under a tenth. Three carbon films read 0.8 to 1.5 at room temperature, and 0.4 to 0.9 at 100 K.", "cautions": ["Some of these results are doubtful; see the notes after them."], "at_300_k_w_per_m_k": 1.1, "along_x_y_and_z_at_300_k_w_per_m_k": [1.05, 1.09, 1.14], "by_temperature_w_per_m_k": {"100 K": 0.447, "150 K": 0.696, "200 K": 0.877, "250 K": 1.0, "300 K": 1.1, "400 K": 1.21, "500 K": 1.28, "600 K": 1.32}, "notes_on_the_results": {"cautions": ["In this cell, halving or doubling the Gaussian changes the value at 100 K by 21%."]}}, "dielectric_response": {"method": "Perturbation theory in r²SCAN+rVV10 by our DFT code, on a shifted 2×2×2 mesh, with the ions' part from the harmonic modes at Γ. One soft mode can dominate that part in a cell.", "known_error": "These weren't checked against measurements, and defect levels in a quenched cell's gap can inflate them. In 16 cells the electronic constant was a median 7% above that of a method in VASP, and the static one 11%.", "electronic_dielectric_constant": 5.89, "static_dielectric_constant": 10.1, "mean_born_charges_e": {"C": -1.76, "N": -2.61, "Si": 2.86}}, "run_times": ["r²SCAN+rVV10 relaxation, perturbation theory with a field and Allen–Feldman sums in our DFT code (100 atoms): 604 s on 16 vCPUs (AMD EPYC)."]}